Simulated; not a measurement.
{"material": "amorphous Be₀.₅Hf₀.₅O₀.₉₁N₀.₃₉ on GaN", "family": "amorphous insulators on GaN and silicon carbide", "design": {"channel": "GaN", "host": "Be", "guest": "Hf", "share": 0.5, "nitrogen": 0.3}, "what": "one periodic stack of amorphous Be₀.₅Hf₀.₅O₀.₉₁N₀.₃₉ and GaN(0001), with two interfaces", "formula": "Be28Ga120Hf28H18N144O57", "method": "Quenched from the melt with the learned potential PET-MAD, and partly relaxed in r²SCAN with the channel's inner planes held. The barriers use this stack's line-up, HSE06 edges for the channel, and dielectric-dependent PBE0 edges for the vibrating glass. The channel is two mirrored halves, whose backs are capped with hydrogen and face each other across a gap.", "check_against_measurements": {"summary": "Barriers for holes were compared with 18 photoemission values from three groups, mostly of simple oxides on GaN. A change of insulator within one group's values was 0.63 eV off, against 1.03 eV for predicting no change, but among the metal oxides alone it was hardly better than predicting no change. Barriers for electrons failed the same check (1.6 eV off, no better than no change), and oxynitrides, the interface's own dipole and the other properties are unchecked.", "properties": {"barrier for holes": {"bar": "missed, with an error in a change of 0.63 eV, where 0.5 was allowed and predicting no change gives 1.03", "least_change_taken_as_resolved": "0.65 eV"}}, "failed": {"barrier for electrons": "an error in a change of 1.63 eV, against a bar of 0.50 and 1.60 for predicting no change"}}, "known_limit": "Against 12 measured cases on GaN and SiC, ten of this method's conduction edges were within about 0.8 eV, as often high as low. MgO's was about 3 eV too low, and that of an oxide of Al and Ti 1.5 eV too high. So a change in the barrier for electrons between insulators was no better than predicting none.", "caveats": ["By our own rule, a cell is partly crystallised if its cations' strongest Bragg peak is over half a perfect crystal's. Glassy ones have 0.15 to 0.4 of it, and some lie between.", "The hybrid's gaps of these glasses can miss those of real films by about 2 eV either way. Silica's is 9.9 eV against a measured 8.9 (Afanas'ev and Stesmans, 2000), and MgO's barriers on GaN are 2.3 eV for holes and 0.1 for electrons, against a measured 1.2 and 2.8 (Supardan and colleagues, 2019)."], "against_photoemission": "This very pair wasn't compared. In the check's HfO₂ on GaN, the barrier for holes is 0.31 eV above the median of 2 series of measurements (whose values span 1.3 eV). Nitrogen moves the valence edge, and this design may miss by another amount.", "quench_ps": 13.8, "partly_crystallised": false, "strongest_bragg_peak_of_the_cations": 0.138, "barriers_ev": {"electrons": 1.112, "holes": 0.51}, "r2scan_gap_at_one_k_point_ev": 2.358, "largest_force_left_ev_angstrom": 0.117, "structure_from_learned_potential": {"lattice_angstrom": [[9.567, 5.524, 0.0], [-9.567, 5.524, 0.0], [0.0, 0.0, 45.384]], "sites_fractional": [["Ga", 0.9941, 0.4957, 0.6194], ["Ga", 0.1551, 0.8269, 0.6193], ["Ga", 0.9945, 0.9942, 0.6178], ["Ga", 0.1583, 0.333, 0.6163], ["Ga", 0.3238, 0.6628, 0.6159], ["Ga", 0.3222, 0.172, 0.6218], ["Ga", 0.4857, 0.4995, 0.619], ["Ga", 0.6667, 0.8301, 0.6177], ["Ga", 0.4988, 0.9977, 0.6197], ["Ga", 0.6647, 0.3257, 0.6142], ["Ga", 0.8217, 0.6587, 0.6156], ["Ga", 0.8315, 0.1659, 0.6179], ["N", 0.1573, 0.6635, 0.6034], ["N", 0.3274, 0.0001, 0.6078], ["N", 0.1569, 0.1626, 0.6036], ["N", 0.3236, 0.4972, 0.602], ["N", 0.4972, 0.8298, 0.605], ["N", 0.4957, 0.3332, 0.6057], ["N", 0.6574, 0.6597, 0.6034], ["N", 0.8309, 0.9981, 0.604], ["N", 0.6617, 0.1584, 0.6025], ["N", 0.8316, 0.4983, 0.603], ["N", 0.9901, 0.8274, 0.6037], ["N", 0.9932, 0.3343, 0.603], ["Ga", 0.1647, 0.6659, 0.5608], ["Ga", 0.3329, 0.0007, 0.5627], ["Ga", 0.1658, 0.166, 0.561], ["Ga", 0.3324, 0.4997, 0.56], ["Ga", 0.5001, 0.8334, 0.5614], ["Ga", 0.4984, 0.3334, 0.5618], ["Ga", 0.665, 0.6656, 0.5606], ["Ga", 0.8337, 0.0002, 0.561], ["Ga", 0.6662, 0.1647, 0.5603], ["Ga", 0.8345, 0.5002, 0.5603], ["Ga", 0.9993, 0.833, 0.5608], ["Ga", 0.9992, 0.334, 0.5606], ["N", 0.0, 0.5, 0.5469], ["N", 0.1667, 0.8333, 0.5469], ["N", 0.0, 0.0, 0.5469], ["N", 0.1667, 0.3333, 0.5469], ["N", 0.3333, 0.6667, 0.5469], ["N", 0.3333, 0.1667, 0.5469], ["N", 0.5, 0.5, 0.5469], ["N", 0.6667, 0.8333, 0.5469], ["N", 0.5, 0.0, 0.5469], ["N", 0.6667, 0.3333, 0.5469], ["N", 0.8333, 0.6667, 0.5469], ["N", 0.8333, 0.1667, 0.5469], ["Ga", 0.0, 0.5, 0.5038], ["Ga", 0.1667, 0.8333, 0.5038], ["Ga", 0.0, 0.0, 0.5038], ["Ga", 0.1667, 0.3333, 0.5038], ["Ga", 0.3333, 0.6667, 0.5038], ["Ga", 0.3333, 0.1667, 0.5038], ["Ga", 0.5, 0.5, 0.5038], ["Ga", 0.6667, 0.8333, 0.5038], ["Ga", 0.5, 0.0, 0.5038], ["Ga", 0.6667, 0.3333, 0.5038], ["Ga", 0.8333, 0.6667, 0.5038], ["Ga", 0.8333, 0.1667, 0.5038], ["N", 0.1667, 0.6667, 0.4897], ["N", 0.3333, 1.0, 0.4897], ["N", 0.1667, 0.1667, 0.4897], ["N", 0.3333, 0.5, 0.4897], ["N", 0.5, 0.8333, 0.4897], ["N", 0.5, 0.3333, 0.4897], ["N", 0.6667, 0.6667, 0.4897], ["N", 0.8333, 1.0, 0.4897], ["N", 0.6667, 0.1667, 0.4897], ["N", 0.8333, 0.5, 0.4897], ["N", 0.0, 0.8333, 0.4897], ["N", 1.0, 0.3333, 0.4897], ["Ga", 0.1667, 0.6667, 0.4466], ["Ga", 0.3333, 1.0, 0.4466], ["Ga", 0.1667, 0.1667, 0.4466], ["Ga", 0.3333, 0.5, 0.4466], ["Ga", 0.5, 0.8333, 0.4466], ["Ga", 0.5, 0.3333, 0.4466], ["Ga", 0.6667, 0.6667, 0.4466], ["Ga", 0.8333, 1.0, 0.4466], ["Ga", 0.6667, 0.1667, 0.4466], ["Ga", 0.8333, 0.5, 0.4466], ["Ga", 0.0, 0.8333, 0.4466], ["Ga", 1.0, 0.3333, 0.4466], ["N", 0.0, 0.5, 0.4324], ["N", 0.1667, 0.8333, 0.4324], ["N", 0.0, 0.0, 0.4324], ["N", 0.1667, 0.3333, 0.4324], ["N", 0.3333, 0.6667, 0.4324], ["N", 0.3333, 0.1667, 0.4324], ["N", 0.5, 0.5, 0.4324], ["N", 0.6667, 0.8333, 0.4324], ["N", 0.5, 0.0, 0.4324], ["N", 0.6667, 0.3333, 0.4324], ["N", 0.8333, 0.6667, 0.4324], ["N", 0.8333, 0.1667, 0.4324], ["Ga", 0.0, 0.5, 0.3893], ["Ga", 0.1667, 0.8333, 0.3893], ["Ga", 0.0, 0.0, 0.3893], ["Ga", 0.1667, 0.3333, 0.3893], ["Ga", 0.3333, 0.6667, 0.3893], ["Ga", 0.3333, 0.1667, 0.3893], ["Ga", 0.5, 0.5, 0.3893], ["Ga", 0.6667, 0.8333, 0.3893], ["Ga", 0.5, 0.0, 0.3893], ["Ga", 0.6667, 0.3333, 0.3893], ["Ga", 0.8333, 0.6667, 0.3893], ["Ga", 0.8333, 0.1667, 0.3893], ["N", 0.1667, 0.6667, 0.3752], ["N", 0.3333, 1.0, 0.3752], ["N", 0.1667, 0.1667, 0.3752], ["N", 0.3333, 0.5, 0.3752], ["N", 0.5, 0.8333, 0.3752], ["N", 0.5, 0.3333, 0.3752], ["N", 0.6667, 0.6667, 0.3752], ["N", 0.8333, 1.0, 0.3752], ["N", 0.6667, 0.1667, 0.3752], ["N", 0.8333, 0.5, 0.3752], ["N", 0.0, 0.8333, 0.3752], ["N", 1.0, 0.3333, 0.3752], ["H", 0.3333, 1.0, 0.3527], ["H", 0.1667, 0.1667, 0.3527], ["H", 0.3333, 0.5, 0.3527], ["H", 0.5, 0.8333, 0.3527], ["H", 0.6667, 0.6667, 0.3527], ["H", 0.6667, 0.1667, 0.3527], ["H", 0.8333, 0.5, 0.3527], ["H", 0.0, 0.8333, 0.3527], ["H", 1.0, 0.3333, 0.3527], ["Ga", 0.004, 0.4994, 0.0002], ["Ga", 0.166, 0.8319, 0.0003], ["Ga", 0.0086, 0.0026, 0.9959], ["Ga", 0.171, 0.3318, 0.0001], ["Ga", 0.3306, 0.6647, 0.9988], ["Ga", 0.3411, 0.1743, 0.9991], ["Ga", 0.5024, 0.5036, 0.0023], ["Ga", 0.6636, 0.8295, 0.9992], ["Ga", 0.5043, 0.0018, 0.0003], ["Ga", 0.6688, 0.3371, 0.0028], ["Ga", 0.8366, 0.6718, 0.9967], ["Ga", 0.8356, 0.1676, 0.0072], ["N", 0.1679, 0.6671, 0.0151], ["N", 0.336, 0.0028, 0.0124], ["N", 0.169, 0.1635, 0.0138], ["N", 0.3345, 0.5022, 0.0147], ["N", 0.4996, 0.8318, 0.0141], ["N", 0.5028, 0.3361, 0.016], ["N", 0.673, 0.6706, 0.0143], ["N", 0.8362, 0.9985, 0.0113], ["N", 0.6695, 0.1693, 0.0152], ["N", 0.8383, 0.506, 0.0136], ["N", 0.9998, 0.8358, 0.0132], ["N", 0.0032, 0.3326, 0.0152], ["Ga", 0.1675, 0.6671, 0.0573], ["Ga", 0.3331, 0.0005, 0.0565], ["Ga", 0.1668, 0.1656, 0.0566], ["Ga", 0.3336, 0.5008, 0.0573], ["Ga", 0.4993, 0.8321, 0.0569], ["Ga", 0.4995, 0.3333, 0.0581], ["Ga", 0.6685, 0.6671, 0.0571], ["Ga", 0.8343, 0.9975, 0.057], ["Ga", 0.6656, 0.1668, 0.0585], ["Ga", 0.8349, 0.5024, 0.0568], ["Ga", 0.9994, 0.8333, 0.0563], ["Ga", 0.0024, 0.3353, 0.0582], ["N", 0.0, 0.5, 0.0713], ["N", 0.1667, 0.8333, 0.0713], ["N", 0.0, 0.0, 0.0713], ["N", 0.1667, 0.3333, 0.0713], ["N", 0.3333, 0.6667, 0.0713], ["N", 0.3333, 0.1667, 0.0713], ["N", 0.5, 0.5, 0.0713], ["N", 0.6667, 0.8333, 0.0713], ["N", 0.5, 0.0, 0.0713], ["N", 0.6667, 0.3333, 0.0713], ["N", 0.8333, 0.6667, 0.0713], ["N", 0.8333, 0.1667, 0.0713], ["Ga", 0.0, 0.5, 0.1145], ["Ga", 0.1667, 0.8333, 0.1145], ["Ga", 0.0, 0.0, 0.1145], ["Ga", 0.1667, 0.3333, 0.1145], ["Ga", 0.3333, 0.6667, 0.1145], ["Ga", 0.3333, 0.1667, 0.1145], ["Ga", 0.5, 0.5, 0.1145], ["Ga", 0.6667, 0.8333, 0.1145], ["Ga", 0.5, 0.0, 0.1145], ["Ga", 0.6667, 0.3333, 0.1145], ["Ga", 0.8333, 0.6667, 0.1145], ["Ga", 0.8333, 0.1667, 0.1145], ["N", 0.1667, 0.6667, 0.1286], ["N", 0.3333, 1.0, 0.1286], ["N", 0.1667, 0.1667, 0.1286], ["N", 0.3333, 0.5, 0.1286], ["N", 0.5, 0.8333, 0.1286], ["N", 0.5, 0.3333, 0.1286], ["N", 0.6667, 0.6667, 0.1286], ["N", 0.8333, 1.0, 0.1286], ["N", 0.6667, 0.1667, 0.1286], ["N", 0.8333, 0.5, 0.1286], ["N", 0.0, 0.8333, 0.1286], ["N", 1.0, 0.3333, 0.1286], ["Ga", 0.1667, 0.6667, 0.1717], ["Ga", 0.3333, 1.0, 0.1717], ["Ga", 0.1667, 0.1667, 0.1717], ["Ga", 0.3333, 0.5, 0.1717], ["Ga", 0.5, 0.8333, 0.1717], ["Ga", 0.5, 0.3333, 0.1717], ["Ga", 0.6667, 0.6667, 0.1717], ["Ga", 0.8333, 1.0, 0.1717], ["Ga", 0.6667, 0.1667, 0.1717], ["Ga", 0.8333, 0.5, 0.1717], ["Ga", 0.0, 0.8333, 0.1717], ["Ga", 1.0, 0.3333, 0.1717], ["N", 0.0, 0.5, 0.1858], ["N", 0.1667, 0.8333, 0.1858], ["N", 0.0, 0.0, 0.1858], ["N", 0.1667, 0.3333, 0.1858], ["N", 0.3333, 0.6667, 0.1858], ["N", 0.3333, 0.1667, 0.1858], ["N", 0.5, 0.5, 0.1858], ["N", 0.6667, 0.8333, 0.1858], ["N", 0.5, 0.0, 0.1858], ["N", 0.6667, 0.3333, 0.1858], ["N", 0.8333, 0.6667, 0.1858], ["N", 0.8333, 0.1667, 0.1858], ["Ga", 0.0, 0.5, 0.2289], ["Ga", 0.1667, 0.8333, 0.2289], ["Ga", 0.0, 0.0, 0.2289], ["Ga", 0.1667, 0.3333, 0.2289], ["Ga", 0.3333, 0.6667, 0.2289], ["Ga", 0.3333, 0.1667, 0.2289], ["Ga", 0.5, 0.5, 0.2289], ["Ga", 0.6667, 0.8333, 0.2289], ["Ga", 0.5, 0.0, 0.2289], ["Ga", 0.6667, 0.3333, 0.2289], ["Ga", 0.8333, 0.6667, 0.2289], ["Ga", 0.8333, 0.1667, 0.2289], ["N", 0.1667, 0.6667, 0.243], ["N", 0.3333, 1.0, 0.243], ["N", 0.1667, 0.1667, 0.243], ["N", 0.3333, 0.5, 0.243], ["N", 0.5, 0.8333, 0.243], ["N", 0.5, 0.3333, 0.243], ["N", 0.6667, 0.6667, 0.243], ["N", 0.8333, 1.0, 0.243], ["N", 0.6667, 0.1667, 0.243], ["N", 0.8333, 0.5, 0.243], ["N", 0.0, 0.8333, 0.243], ["N", 1.0, 0.3333, 0.243], ["H", 0.3333, 1.0, 0.2655], ["H", 0.1667, 0.1667, 0.2655], ["H", 0.3333, 0.5, 0.2655], ["H", 0.5, 0.8333, 0.2655], ["H", 0.6667, 0.6667, 0.2655], ["H", 0.6667, 0.1667, 0.2655], ["H", 0.8333, 0.5, 0.2655], ["H", 0.0, 0.8333, 0.2655], ["H", 1.0, 0.3333, 0.2655], ["Hf", 0.0735, 0.9611, 0.867], ["N", 0.1769, 0.324, 0.9597], ["O", 0.2641, 0.4357, 0.8382], ["Hf", 0.6908, 0.809, 0.8634], ["O", 0.9114, 0.3342, 0.8447], ["N", 0.7943, 0.8365, 0.7091], ["O", 0.345, 0.5156, 0.9054], ["Be", 0.9505, 0.637, 0.6656], ["N", 0.4793, 0.9818, 0.8241], ["Hf", 0.2028, 0.6263, 0.7728], ["O", 0.1215, 0.6291, 0.913], ["Hf", 0.5176, 0.854, 0.7957], ["Be", 0.1433, 0.6711, 0.9494], ["O", 0.3637, 0.4128, 0.7703], ["O", 0.8087, 0.3137, 0.7051], ["N", 0.8524, 0.1813, 0.6593], ["Be", 0.3387, 0.6045, 0.8411], ["O", 0.4506, 0.346, 0.8643], ["O", 0.5793, 0.4026, 0.6883], ["Hf", 0.9605, 0.1726, 0.8646], ["N", 0.4861, 0.7067, 0.701], ["Be", 0.8501, 0.8992, 0.6759], ["Be", 0.5054, 0.1968, 0.7745], ["O", 0.3249, 0.6973, 0.8119], ["O", 0.7154, 0.8203, 0.6566], ["O", 0.4647, 0.1533, 0.6951], ["Be", 0.673, 0.4607, 0.8129], ["N", 0.449, 0.5288, 0.6588], ["Be", 0.8419, 0.3239, 0.6693], ["Hf", 0.276, 0.8292, 0.842], ["O", 0.3732, 0.9198, 0.7123], ["O", 0.1442, 0.8637, 0.8145], ["Hf", 0.941, 0.3575, 0.7993], ["N", 0.2829, 0.9946, 0.8663], ["O", 0.2751, 0.1381, 0.808], ["O", 0.3753, 0.23, 0.9595], ["Be", 0.699, 0.7416, 0.7932], ["Hf", 0.7284, 0.1958, 0.7442], ["Be", 0.0294, 0.8427, 0.945], ["Hf", 0.1091, 0.2682, 0.7345], ["Be", 0.2591, 0.7313, 0.8983], ["O", 0.1324, 0.7995, 0.9601], ["O", 0.664, 0.8224, 0.8164], ["N", 0.5476, 0.3066, 0.8033], ["Hf", 0.6738, 0.4517, 0.8788], ["Be", 0.2963, 0.3677, 0.67], ["N", 0.6037, 0.2926, 0.7463], ["Be", 0.5711, 0.2907, 0.7123], ["Be", 0.4988, 0.0151, 0.6916], ["O", 0.0473, 0.163, 0.6973], ["Be", 0.383, 0.9355, 0.7467], ["N", 0.7516, 0.028, 0.86], ["N", 0.8436, 0.4586, 0.8973], ["O", 0.376, 0.0682, 0.7605], ["N", 0.6004, 0.5776, 0.7314], ["Hf", 0.0207, 0.5151, 0.8752], ["Be", 0.4235, 0.6568, 0.8851], ["Hf", 0.6293, 0.8648, 0.7257], ["Be", 0.1523, 0.658, 0.6646], ["O", 0.0486, 0.69, 0.8537], ["N", 0.9561, 0.8527, 0.7766], ["O", 0.7755, 0.5232, 0.8382], ["O", 0.6573, 0.0452, 0.7065], ["Hf", 0.9343, 0.703, 0.8162], ["N", 0.102, 0.7751, 0.6598], ["Hf", 0.4815, 0.8392, 0.9388], ["N", 0.3055, 0.6686, 0.9565], ["Be", 0.4399, 0.2585, 0.677], ["N", 0.012, 0.4961, 0.9586], ["O", 0.7931, 0.6066, 0.6601], ["Hf", 0.6763, 0.1335, 0.8379], ["Hf", 0.8371, 0.4902, 0.9412], ["O", 0.351, 0.8782, 0.9117], ["Be", 0.3981, 0.6378, 0.6709], ["O", 0.0719, 0.3524, 0.8912], ["O", 0.2133, 0.1997, 0.9132], ["Hf", 0.1994, 0.2772, 0.8075], ["Hf", 0.2778, 0.342, 0.8798], ["Be", 0.5281, 0.3627, 0.9507], ["O", 0.4949, 0.6573, 0.854], ["O", 0.7126, 0.3283, 0.6534], ["O", 0.5942, 0.4379, 0.919], ["O", 0.8928, 0.3854, 0.7568], ["O", 0.664, 0.348, 0.9623], ["O", 0.9598, 0.0207, 0.8937], ["Be", 0.0913, 0.8976, 0.6752], ["Hf", 0.9158, 0.0245, 0.7789], ["O", 0.1744, 0.0, 0.7001], ["Hf", 0.9761, 0.494, 0.7173], ["O", 0.5489, 0.0072, 0.6592], ["O", 0.1276, 0.401, 0.7854], ["O", 0.2347, 0.8139, 0.7625], ["O", 0.9204, 0.6366, 0.7227], ["Be", 0.7009, 0.0747, 0.6721], ["N", 0.1632, 0.5101, 0.7323], ["N", 0.7182, 0.6029, 0.7894], ["O", 0.8875, 0.1388, 0.7477], ["O", 0.1103, 0.9165, 0.9105], ["O", 0.6331, 0.797, 0.9585], ["O", 0.0302, 0.9854, 0.9552], ["O", 0.5626, 0.778, 0.9032], ["O", 0.7123, 0.8422, 0.7656], ["O", 0.8947, 0.8344, 0.8431], ["O", 0.2908, 0.3686, 0.7093], ["Be", 0.3189, 0.0215, 0.7058], ["O", 0.2923, 0.6681, 0.6565], ["O", 0.7152, 0.6616, 0.8879], ["O", 0.7454, 0.1837, 0.7945], ["N", 0.1419, 0.1661, 0.8522], ["O", 0.0023, 0.9666, 0.6604], ["O", 0.5445, 0.0065, 0.9614], ["O", 0.42, 0.703, 0.7623], ["O", 0.6096, 0.2397, 0.8617], ["Be", 0.0716, 0.0475, 0.9217], ["Hf", 0.6544, 0.6511, 0.933], ["Hf", 0.1813, 0.9804, 0.7777], ["Be", 0.0097, 0.2291, 0.6705], ["Be", 0.1515, 0.1126, 0.6819], ["Hf", 0.6259, 0.6335, 0.6852], ["O", 0.5573, 0.9746, 0.758], ["N", 0.1189, 0.138, 0.7654], ["Be", 0.7042, 0.4446, 0.6677], ["Hf", 0.8194, 0.7223, 0.7427], ["O", 0.02, 0.5734, 0.7981], ["Hf", 0.3865, 0.5485, 0.7323], ["Hf", 0.1754, 0.4681, 0.9355], ["Hf", 0.5557, 0.4379, 0.7658], ["O", 0.9742, 0.168, 0.8127], ["N", 0.2827, 0.6755, 0.8682], ["O", 0.5272, 0.5055, 0.9624], ["N", 0.9885, 0.5081, 0.6668], ["Be", 0.2579, 0.251, 0.9459], ["N", 0.2992, 0.2182, 0.6612], ["Be", 0.265, 0.9481, 0.9016], ["O", 0.1486, 0.3444, 0.6567], ["N", 0.8418, 0.6799, 0.9519], ["Hf", 0.4185, 0.1768, 0.8412]]}, "structure_after_r2scan": {"lattice_angstrom": [[9.567, 5.524, 0.0], [-9.567, 5.524, 0.0], [0.0, 0.0, 45.384]], "sites_fractional": [["Ga", 0.9968, 0.4968, 0.6198], ["Ga", 0.158, 0.8283, 0.6196], ["Ga", 0.9974, 0.9953, 0.6182], ["Ga", 0.1608, 0.334, 0.6165], ["Ga", 0.3269, 0.6639, 0.6161], ["Ga", 0.325, 0.1736, 0.622], ["Ga", 0.4885, 0.5011, 0.6193], ["Ga", 0.67, 0.8314, 0.618], ["Ga", 0.5014, 0.9987, 0.6198], ["Ga", 0.6676, 0.3266, 0.6144], ["Ga", 0.8245, 0.6597, 0.6158], ["Ga", 0.8345, 0.167, 0.6183], ["N", 0.1601, 0.6646, 0.6036], ["N", 0.3301, 0.0012, 0.6078], ["N", 0.1593, 0.1637, 0.6038], ["N", 0.3259, 0.4981, 0.6021], ["N", 0.5002, 0.8309, 0.6051], ["N", 0.4988, 0.3346, 0.6057], ["N", 0.6604, 0.661, 0.6035], ["N", 0.8339, 0.9993, 0.6041], ["N", 0.6644, 0.1593, 0.6026], ["N", 0.8344, 0.4995, 0.6031], ["N", 0.9926, 0.8284, 0.6039], ["N", 0.9958, 0.3356, 0.6032], ["Ga", 0.1649, 0.6659, 0.561], ["Ga", 0.3332, 0.0008, 0.5629], ["Ga", 0.1659, 0.1661, 0.5612], ["Ga", 0.3325, 0.4997, 0.5602], ["Ga", 0.5005, 0.8336, 0.5615], ["Ga", 0.4988, 0.3336, 0.5619], ["Ga", 0.6654, 0.6656, 0.5607], ["Ga", 0.834, 0.0003, 0.5612], ["Ga", 0.6665, 0.1648, 0.5604], ["Ga", 0.8349, 0.5005, 0.5604], ["Ga", 0.9994, 0.8331, 0.5609], ["Ga", 0.9995, 0.3342, 0.5608], ["N", 0.0, 0.5, 0.5469], ["N", 0.1667, 0.8333, 0.5469], ["N", 0.0, 0.0, 0.5469], ["N", 0.1667, 0.3333, 0.5469], ["N", 0.3333, 0.6667, 0.5469], ["N", 0.3333, 0.1667, 0.5469], ["N", 0.5, 0.5, 0.5469], ["N", 0.6667, 0.8333, 0.5469], ["N", 0.5, 0.0, 0.5469], ["N", 0.6667, 0.3333, 0.5469], ["N", 0.8333, 0.6667, 0.5469], ["N", 0.8333, 0.1667, 0.5469], ["Ga", 0.0, 0.5, 0.5038], ["Ga", 0.1667, 0.8333, 0.5038], ["Ga", 0.0, 0.0, 0.5038], ["Ga", 0.1667, 0.3333, 0.5038], ["Ga", 0.3333, 0.6667, 0.5038], ["Ga", 0.3333, 0.1667, 0.5038], ["Ga", 0.5, 0.5, 0.5038], ["Ga", 0.6667, 0.8333, 0.5038], ["Ga", 0.5, 0.0, 0.5038], ["Ga", 0.6667, 0.3333, 0.5038], ["Ga", 0.8333, 0.6667, 0.5038], ["Ga", 0.8333, 0.1667, 0.5038], ["N", 0.1667, 0.6667, 0.4897], ["N", 0.3333, 1.0, 0.4897], ["N", 0.1667, 0.1667, 0.4897], ["N", 0.3333, 0.5, 0.4897], ["N", 0.5, 0.8333, 0.4897], ["N", 0.5, 0.3333, 0.4897], ["N", 0.6667, 0.6667, 0.4897], ["N", 0.8333, 1.0, 0.4897], ["N", 0.6667, 0.1667, 0.4897], ["N", 0.8333, 0.5, 0.4897], ["N", 0.0, 0.8333, 0.4897], ["N", 1.0, 0.3333, 0.4897], ["Ga", 0.1667, 0.6667, 0.4466], ["Ga", 0.3333, 1.0, 0.4466], ["Ga", 0.1667, 0.1667, 0.4466], ["Ga", 0.3333, 0.5, 0.4466], ["Ga", 0.5, 0.8333, 0.4466], ["Ga", 0.5, 0.3333, 0.4466], ["Ga", 0.6667, 0.6667, 0.4466], ["Ga", 0.8333, 1.0, 0.4466], ["Ga", 0.6667, 0.1667, 0.4466], ["Ga", 0.8333, 0.5, 0.4466], ["Ga", 0.0, 0.8333, 0.4466], ["Ga", 1.0, 0.3333, 0.4466], ["N", 0.0, 0.5, 0.4324], ["N", 0.1667, 0.8333, 0.4324], ["N", 0.0, 0.0, 0.4324], ["N", 0.1667, 0.3333, 0.4324], ["N", 0.3333, 0.6667, 0.4324], ["N", 0.3333, 0.1667, 0.4324], ["N", 0.5, 0.5, 0.4324], ["N", 0.6667, 0.8333, 0.4324], ["N", 0.5, 0.0, 0.4324], ["N", 0.6667, 0.3333, 0.4324], ["N", 0.8333, 0.6667, 0.4324], ["N", 0.8333, 0.1667, 0.4324], ["Ga", 0.0, 0.5, 0.3893], ["Ga", 0.1667, 0.8333, 0.3893], ["Ga", 0.0, 0.0, 0.3893], ["Ga", 0.1667, 0.3333, 0.3893], ["Ga", 0.3333, 0.6667, 0.3893], ["Ga", 0.3333, 0.1667, 0.3893], ["Ga", 0.5, 0.5, 0.3893], ["Ga", 0.6667, 0.8333, 0.3893], ["Ga", 0.5, 0.0, 0.3893], ["Ga", 0.6667, 0.3333, 0.3893], ["Ga", 0.8333, 0.6667, 0.3893], ["Ga", 0.8333, 0.1667, 0.3893], ["N", 0.1667, 0.6667, 0.3752], ["N", 0.3333, 1.0, 0.3752], ["N", 0.1667, 0.1667, 0.3752], ["N", 0.3333, 0.5, 0.3752], ["N", 0.5, 0.8333, 0.3752], ["N", 0.5, 0.3333, 0.3752], ["N", 0.6667, 0.6667, 0.3752], ["N", 0.8333, 1.0, 0.3752], ["N", 0.6667, 0.1667, 0.3752], ["N", 0.8333, 0.5, 0.3752], ["N", 0.0, 0.8333, 0.3752], ["N", 1.0, 0.3333, 0.3752], ["H", 0.3333, 1.0, 0.3527], ["H", 0.1667, 0.1667, 0.3527], ["H", 0.3333, 0.5, 0.3527], ["H", 0.5, 0.8333, 0.3527], ["H", 0.6667, 0.6667, 0.3527], ["H", 0.6667, 0.1667, 0.3527], ["H", 0.8333, 0.5, 0.3527], ["H", 0.0, 0.8333, 0.3527], ["H", 1.0, 0.3333, 0.3527], ["Ga", 0.0041, 0.4997, 0.0002], ["Ga", 0.1664, 0.8322, 0.0004], ["Ga", 0.0095, 0.0034, 0.9961], ["Ga", 0.1716, 0.333, 0.9999], ["Ga", 0.3309, 0.6656, 0.9987], ["Ga", 0.3418, 0.1751, 0.9989], ["Ga", 0.5032, 0.5041, 0.0022], ["Ga", 0.6636, 0.8294, 0.9992], ["Ga", 0.5052, 0.0024, 0.0003], ["Ga", 0.6694, 0.3374, 0.0031], ["Ga", 0.8373, 0.6728, 0.9965], ["Ga", 0.8359, 0.1681, 0.0066], ["N", 0.1682, 0.6676, 0.0151], ["N", 0.3368, 0.0034, 0.0124], ["N", 0.1702, 0.1648, 0.0138], ["N", 0.3356, 0.5031, 0.0146], ["N", 0.5002, 0.8324, 0.0142], ["N", 0.5032, 0.3366, 0.0161], ["N", 0.6735, 0.671, 0.0144], ["N", 0.8367, 0.9991, 0.0113], ["N", 0.67, 0.1696, 0.0153], ["N", 0.8386, 0.5066, 0.0138], ["N", 0.0006, 0.8366, 0.0134], ["N", 0.0035, 0.3328, 0.0151], ["Ga", 0.1675, 0.6671, 0.0573], ["Ga", 0.3332, 0.0006, 0.0563], ["Ga", 0.1669, 0.1658, 0.0565], ["Ga", 0.3337, 0.5011, 0.0571], ["Ga", 0.4992, 0.8321, 0.0568], ["Ga", 0.4994, 0.3334, 0.058], ["Ga", 0.6685, 0.6671, 0.0569], ["Ga", 0.8343, 0.9976, 0.0568], ["Ga", 0.6657, 0.1668, 0.0584], ["Ga", 0.835, 0.5027, 0.0568], ["Ga", 0.9993, 0.8332, 0.0562], ["Ga", 0.0023, 0.3352, 0.058], ["N", 0.0, 0.5, 0.0713], ["N", 0.1667, 0.8333, 0.0713], ["N", 0.0, 0.0, 0.0713], ["N", 0.1667, 0.3333, 0.0713], ["N", 0.3333, 0.6667, 0.0713], ["N", 0.3333, 0.1667, 0.0713], ["N", 0.5, 0.5, 0.0713], ["N", 0.6667, 0.8333, 0.0713], ["N", 0.5, 0.0, 0.0713], ["N", 0.6667, 0.3333, 0.0713], ["N", 0.8333, 0.6667, 0.0713], ["N", 0.8333, 0.1667, 0.0713], ["Ga", 0.0, 0.5, 0.1145], ["Ga", 0.1667, 0.8333, 0.1145], ["Ga", 0.0, 0.0, 0.1145], ["Ga", 0.1667, 0.3333, 0.1145], ["Ga", 0.3333, 0.6667, 0.1145], ["Ga", 0.3333, 0.1667, 0.1145], ["Ga", 0.5, 0.5, 0.1145], ["Ga", 0.6667, 0.8333, 0.1145], ["Ga", 0.5, 0.0, 0.1145], ["Ga", 0.6667, 0.3333, 0.1145], ["Ga", 0.8333, 0.6667, 0.1145], ["Ga", 0.8333, 0.1667, 0.1145], ["N", 0.1667, 0.6667, 0.1286], ["N", 0.3333, 1.0, 0.1286], ["N", 0.1667, 0.1667, 0.1286], ["N", 0.3333, 0.5, 0.1286], ["N", 0.5, 0.8333, 0.1286], ["N", 0.5, 0.3333, 0.1286], ["N", 0.6667, 0.6667, 0.1286], ["N", 0.8333, 1.0, 0.1286], ["N", 0.6667, 0.1667, 0.1286], ["N", 0.8333, 0.5, 0.1286], ["N", 0.0, 0.8333, 0.1286], ["N", 1.0, 0.3333, 0.1286], ["Ga", 0.1667, 0.6667, 0.1717], ["Ga", 0.3333, 1.0, 0.1717], ["Ga", 0.1667, 0.1667, 0.1717], ["Ga", 0.3333, 0.5, 0.1717], ["Ga", 0.5, 0.8333, 0.1717], ["Ga", 0.5, 0.3333, 0.1717], ["Ga", 0.6667, 0.6667, 0.1717], ["Ga", 0.8333, 1.0, 0.1717], ["Ga", 0.6667, 0.1667, 0.1717], ["Ga", 0.8333, 0.5, 0.1717], ["Ga", 0.0, 0.8333, 0.1717], ["Ga", 1.0, 0.3333, 0.1717], ["N", 0.0, 0.5, 0.1858], ["N", 0.1667, 0.8333, 0.1858], ["N", 0.0, 0.0, 0.1858], ["N", 0.1667, 0.3333, 0.1858], ["N", 0.3333, 0.6667, 0.1858], ["N", 0.3333, 0.1667, 0.1858], ["N", 0.5, 0.5, 0.1858], ["N", 0.6667, 0.8333, 0.1858], ["N", 0.5, 0.0, 0.1858], ["N", 0.6667, 0.3333, 0.1858], ["N", 0.8333, 0.6667, 0.1858], ["N", 0.8333, 0.1667, 0.1858], ["Ga", 0.0, 0.5, 0.2289], ["Ga", 0.1667, 0.8333, 0.2289], ["Ga", 0.0, 0.0, 0.2289], ["Ga", 0.1667, 0.3333, 0.2289], ["Ga", 0.3333, 0.6667, 0.2289], ["Ga", 0.3333, 0.1667, 0.2289], ["Ga", 0.5, 0.5, 0.2289], ["Ga", 0.6667, 0.8333, 0.2289], ["Ga", 0.5, 0.0, 0.2289], ["Ga", 0.6667, 0.3333, 0.2289], ["Ga", 0.8333, 0.6667, 0.2289], ["Ga", 0.8333, 0.1667, 0.2289], ["N", 0.1667, 0.6667, 0.243], ["N", 0.3333, 1.0, 0.243], ["N", 0.1667, 0.1667, 0.243], ["N", 0.3333, 0.5, 0.243], ["N", 0.5, 0.8333, 0.243], ["N", 0.5, 0.3333, 0.243], ["N", 0.6667, 0.6667, 0.243], ["N", 0.8333, 1.0, 0.243], ["N", 0.6667, 0.1667, 0.243], ["N", 0.8333, 0.5, 0.243], ["N", 0.0, 0.8333, 0.243], ["N", 1.0, 0.3333, 0.243], ["H", 0.3333, 1.0, 0.2655], ["H", 0.1667, 0.1667, 0.2655], ["H", 0.3333, 0.5, 0.2655], ["H", 0.5, 0.8333, 0.2655], ["H", 0.6667, 0.6667, 0.2655], ["H", 0.6667, 0.1667, 0.2655], ["H", 0.8333, 0.5, 0.2655], ["H", 0.0, 0.8333, 0.2655], ["H", 1.0, 0.3333, 0.2655], ["Hf", 0.0762, 0.9637, 0.8672], ["N", 0.1771, 0.3254, 0.9595], ["O", 0.2667, 0.4378, 0.8386], ["Hf", 0.6935, 0.8114, 0.8632], ["O", 0.9139, 0.3355, 0.845], ["N", 0.7989, 0.8391, 0.7093], ["O", 0.3492, 0.5173, 0.9059], ["Be", 0.9559, 0.6399, 0.6661], ["N", 0.4814, 0.9853, 0.8242], ["Hf", 0.2067, 0.6278, 0.7735], ["O", 0.1218, 0.6299, 0.9133], ["Hf", 0.5195, 0.8566, 0.7959], ["Be", 0.1439, 0.672, 0.9493], ["O", 0.3664, 0.4134, 0.7698], ["O", 0.8138, 0.3171, 0.7051], ["N", 0.8568, 0.1831, 0.6596], ["Be", 0.3411, 0.6068, 0.8415], ["O", 0.4527, 0.3452, 0.8647], ["O", 0.5851, 0.4042, 0.6881], ["Hf", 0.9617, 0.1744, 0.8656], ["N", 0.4923, 0.7085, 0.7012], ["Be", 0.855, 0.902, 0.6762], ["Be", 0.5078, 0.1986, 0.7742], ["O", 0.329, 0.7, 0.8126], ["O", 0.7207, 0.8222, 0.6567], ["O", 0.4698, 0.1555, 0.6956], ["Be", 0.6762, 0.4636, 0.8132], ["N", 0.4531, 0.5307, 0.659], ["Be", 0.8471, 0.3271, 0.6695], ["Hf", 0.2773, 0.8305, 0.8424], ["O", 0.3763, 0.9212, 0.7126], ["O", 0.1464, 0.867, 0.8152], ["Hf", 0.9438, 0.3596, 0.7994], ["N", 0.2852, 0.9961, 0.8668], ["O", 0.2783, 0.1404, 0.8087], ["O", 0.3765, 0.2311, 0.9595], ["Be", 0.7009, 0.7437, 0.7932], ["Hf", 0.7326, 0.1989, 0.7444], ["Be", 0.0306, 0.8439, 0.9451], ["Hf", 0.1146, 0.271, 0.7352], ["Be", 0.2585, 0.7323, 0.8987], ["O", 0.1326, 0.7998, 0.9604], ["O", 0.6655, 0.8237, 0.8165], ["N", 0.5519, 0.3084, 0.8034], ["Hf", 0.6757, 0.4526, 0.8785], ["Be", 0.3008, 0.3699, 0.6706], ["N", 0.6086, 0.2939, 0.7465], ["Be", 0.5774, 0.2932, 0.7125], ["Be", 0.5021, 0.016, 0.6918], ["O", 0.0521, 0.1651, 0.6978], ["Be", 0.3865, 0.9377, 0.7471], ["N", 0.7532, 0.0291, 0.8603], ["N", 0.8456, 0.4599, 0.8974], ["O", 0.3778, 0.0711, 0.7601], ["N", 0.6059, 0.5778, 0.7314], ["Hf", 0.022, 0.5164, 0.875], ["Be", 0.4258, 0.6585, 0.8853], ["Hf", 0.6335, 0.8678, 0.726], ["Be", 0.1582, 0.6613, 0.6646], ["O", 0.0516, 0.6916, 0.854], ["N", 0.9593, 0.8543, 0.7771], ["O", 0.7787, 0.5252, 0.8385], ["O", 0.6603, 0.0468, 0.7064], ["Hf", 0.9362, 0.7058, 0.8163], ["N", 0.1077, 0.7783, 0.6603], ["Hf", 0.483, 0.841, 0.9385], ["N", 0.3066, 0.6706, 0.9566], ["Be", 0.4453, 0.2599, 0.6772], ["N", 0.0118, 0.4969, 0.9588], ["O", 0.7985, 0.6081, 0.66], ["Hf", 0.6802, 0.1364, 0.838], ["Hf", 0.8365, 0.4899, 0.941], ["O", 0.3495, 0.8779, 0.9124], ["Be", 0.404, 0.6412, 0.6712], ["O", 0.0744, 0.3557, 0.892], ["O", 0.2146, 0.2011, 0.9134], ["Hf", 0.2008, 0.278, 0.8081], ["Hf", 0.282, 0.3447, 0.8798], ["Be", 0.5304, 0.3635, 0.9508], ["O", 0.4967, 0.6584, 0.8544], ["O", 0.7176, 0.3299, 0.6535], ["O", 0.6005, 0.4395, 0.9194], ["O", 0.899, 0.3883, 0.7567], ["O", 0.6649, 0.3477, 0.9627], ["O", 0.9615, 0.0223, 0.8944], ["Be", 0.0965, 0.9006, 0.6757], ["Hf", 0.9178, 0.026, 0.7793], ["O", 0.1792, 0.0029, 0.7007], ["Hf", 0.9815, 0.4971, 0.7174], ["O", 0.5523, 0.0097, 0.6592], ["O", 0.1302, 0.4031, 0.7858], ["O", 0.2407, 0.8161, 0.7634], ["O", 0.9268, 0.6412, 0.7225], ["Be", 0.7044, 0.0779, 0.6723], ["N", 0.1683, 0.5119, 0.7326], ["N", 0.7209, 0.606, 0.7901], ["O", 0.891, 0.1399, 0.7479], ["O", 0.1115, 0.9176, 0.911], ["O", 0.6325, 0.7956, 0.9588], ["O", 0.0316, 0.9868, 0.9555], ["O", 0.5646, 0.7801, 0.9033], ["O", 0.7153, 0.8427, 0.7655], ["O", 0.8964, 0.8357, 0.8438], ["O", 0.2951, 0.3711, 0.7092], ["Be", 0.3241, 0.025, 0.7068], ["O", 0.2978, 0.6708, 0.6567], ["O", 0.7161, 0.6624, 0.8881], ["O", 0.7488, 0.1849, 0.7944], ["N", 0.1425, 0.1691, 0.8529], ["O", 0.0076, 0.9695, 0.6607], ["O", 0.5479, 0.0068, 0.9615], ["O", 0.4235, 0.7037, 0.7626], ["O", 0.614, 0.2414, 0.8622], ["Be", 0.0735, 0.0482, 0.9218], ["Hf", 0.6546, 0.6515, 0.9326], ["Hf", 0.185, 0.9835, 0.7783], ["Be", 0.0145, 0.2305, 0.6709], ["Be", 0.1563, 0.1151, 0.6823], ["Hf", 0.6311, 0.6341, 0.6852], ["O", 0.5589, 0.9769, 0.7583], ["N", 0.121, 0.1395, 0.7663], ["Be", 0.7101, 0.4464, 0.6678], ["Hf", 0.8234, 0.7245, 0.7429], ["O", 0.0229, 0.5756, 0.7985], ["Hf", 0.3901, 0.5508, 0.7325], ["Hf", 0.1758, 0.4688, 0.9351], ["Hf", 0.5601, 0.4408, 0.7664], ["O", 0.9764, 0.1698, 0.813], ["N", 0.285, 0.6768, 0.8689], ["O", 0.5287, 0.5052, 0.9624], ["N", 0.994, 0.5111, 0.6669], ["Be", 0.2589, 0.252, 0.9458], ["N", 0.3041, 0.2198, 0.6616], ["Be", 0.266, 0.9498, 0.902], ["O", 0.1526, 0.3448, 0.6569], ["N", 0.843, 0.6809, 0.9521], ["Hf", 0.4235, 0.1772, 0.8412]]}, "definitions": "The barrier for holes is the channel's valence edge less the insulator's, and that for electrons is the insulator's conduction edge less the channel's. By our own rule, the glass's valence edge passes over one filled level for every 20 anions, which in oxides usually puts it 0.2 to 0.7 eV under the highest, and with nitrogen can put it further. Its conduction edge passes over up to as many empty levels that are spread over fewer than ten atoms.", "run_times": ["r²SCAN and HSE06 on the channel's crystal (4 atoms): 11 s on 16 vCPUs (Intel Xeon).", "melt, quench and vibrations of the glass with PET-MAD, 6 runs (120 atoms): 2,384 to 2,789 s each on 4 vCPUs (AMD EPYC).", "r²SCAN relaxation of the glass in the DFT code, 6 runs (120 atoms): 161 to 2,088 s each on 16 vCPUs (AMD EPYC, Intel Xeon).", "levels of the glass in the DFT code, once with HSE06 and twice with dielectric-dependent PBE0, 6 runs (120 atoms): 482 to 999 s each on 16 vCPUs (AMD EPYC, Intel Xeon).", "melt and quench of the insulator on the channel with PET-MAD, 10 runs (305 atoms): 638 to 2,749 s each on 16 vCPUs (AMD EPYC, Intel Xeon).", "r²SCAN relaxation of the stack in the DFT code, 10 runs (395 atoms): 361 to 945 s each on 16 vCPUs (AMD EPYC, Intel Xeon)."]}